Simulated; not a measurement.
{"formula": "Y2ZnO4", "space_group": "C2/m", "property": "point defect", "of": {"defect": "Mg on Y's site", "site": ["Y", "4i", 0.1132, 0, 0.4517]}, "method": {"name": "r²SCAN supercell at one k-point, searched from several starting structures in PBEsol, relaxed in VASP, given its energies by single points in our DFT code, corrected for its size, and set against HSE06's band edges", "program": "VASP 6.6.1 for the supercells' structures, with our DFT code for their energies, our DFT code for the band edges and the permittivity, and pydefect 0.10.1 for the correction", "known_error": "Twenty-four acceptors' levels were 0.26 eV from measured ones on average, and mostly too deep, and localised holes were up to 0.8 eV too deep; formation energies were 0.5 eV off for Schottky and Frenkel pairs, nearly all in halides, and a like calculation of neutral oxygen vacancies was 0.8 eV off. All those tests but the oxygen vacancies' had VASP's energies for the supercells, and not our DFT code's. The cells weren't relaxed again in our DFT code, which would usually change the energies only slightly. A capture's relaxation and emission peak are more sensitive to that."}, "notes": ["Charges from +1 to −1 were calculated, in a supercell of 70 atoms whose images lie 9.7 Å apart. There, at one mean-value k-point, away from Γ, VASP relaxed eleven defect structures with PBEsol, and then, with r²SCAN, the best at each charge that the defect held. A relaxation stops, often at its first step in the second functional, once it is predicted to gain under 4 meV more in the first or 8 meV in the second, and that gain is counted. One that runs out of steps may have up to 50 meV left. The size correction (after Kumagai and Oba) uses a static permittivity of 11 to 25 by axis. Of two sites it is on the one that is lowest at a charge of −1, by 0.29 eV in PBEsol. Its other charges were started only there, and on another site its levels may differ.", "The remaining notes are on the crystal's structure and ground state.", "The gap in r²SCAN is typically 20 to 30% too narrow, by our tests."], "caution": "Some of these results are doubtful; see the notes after them.", "structure": {"cell": {"a": 13.357, "b": 3.541, "c": 9.724, "beta": 121.08}, "sites": [["Y", "4i", 0.1132, 0, 0.4517], ["Y", "4i", 0.3433, 0, 0.1874], ["Zn", "4i", 0.349, 0, 0.7898], ["O", "4i", 0.0809, 0, 0.6544], ["O", "4i", 0.2548, 0, 0.3677], ["O", "4i", 0.298, 0, 0.9326], ["O", "4i", 0.4546, 0, 0.7211]], "relaxed_in": "r²SCAN", "starting_structure": "a guess, made by putting other elements into another crystal's structure, and relaxing or resizing it with learned potentials"}, "values": {"host_band_gap_eV": 4.63, "stable_charges": [1, 0, -1], "transition_levels": [{"charges": "+1/0", "above_valence_band_eV": null, "below_conduction_band_eV": null}, {"charges": "0/-1", "above_valence_band_eV": 1.16, "below_conduction_band_eV": 3.47, "kind": "hole localised at the defect"}], "formation_energy_with_fermi_level_at_valence_band_top_eV": {"+1": null, "0": 1.86, "-1": 3.02}, "formation_energy_with_fermi_level_in_mid_gap_eV": 0.7, "growth_for_these_energies": {"favours_the_defect": "most", "chemical_potentials_from_elements_at_0_K_eV": {"Mg": -4.85, "Y": -8.03}, "in_equilibrium_with": ["the phases into which the crystal would decompose, in its place", "O₂ gas at 1000 K and 1 bar", "solid Y₂O₃ from the Materials Project", "solid MgO from the Materials Project"]}, "unpaired_electrons": {"+1": null, "0": 1, "-1": 0}, "capture_of_a_carrier": {"charge_before": 0, "captures": "electron", "zero_phonon_line_eV": 3.47, "relaxation_energy_eV": 1.47, "mean_phonon_energy_meV": 56, "huang_rhys_factor": 26.3, "classical_barrier_to_nonradiative_capture_eV": 0.68, "emission_peak_if_radiative_eV": 2.0, "emission_width_at_300_K_eV": 0.76}}, "ground_state": {"method": "r²SCAN", "program": "our DFT code", "energy_above_hull_meV_per_atom": 63, "magnetic_order": "none"}, "notes_on_the_results": {"notes": ["Aligned by the mean electrostatic potential, HSE06's valence-band top lies 0.76 eV below r²SCAN's, and its conduction-band bottom 0.33 eV above r²SCAN's, whose gap is 3.53 eV with the supercell's settings. Unless it is said below, a deep level stays put while those edges move, so its depth changes by that edge's shift.", "The formation energies and levels are from single points in our DFT code with r²SCAN, at the same k-point, on the structures that VASP relaxed: the perfect cell's and the defect's at charges of +1, 0 and −1, and also as the trapped hole distorts it. The elements' energies are our DFT code's too, as the chemical potentials are. The structures, the spins, the orbitals that decide which states count and the relaxation that follows a capture are VASP's. So are r²SCAN's own gap and band edges above, and the energy by which the perfect crystal traps a carrier, which therefore compares only roughly with the energies here.", "At the level (0/−1) the hole is localised on a pair of O that were 2.63 Å apart. Its energy is taken from the orbital that it empties, in the distorted cell with that orbital filled, since r²SCAN would spread it out, and moves with the valence-band top from r²SCAN to HSE06.", "At a charge of −1, it has 4 O at 2.02 to 2.07 Å, where Y had 7 O at 2.23 to 2.48 Å (of which 3 O are now 2.62 to 2.85 Å away), and lies 0.3 Å off the site. At a charge of +1, it has 5 O at 2.01 to 2.31 Å, where Y had 7 O at 2.23 to 2.48 Å (of which 2 O are now 2.71 Å away), and lies 0.4 Å off the site, and one O atom has moved 0.9 Å towards the defect's site, and two O have formed a bond of 1.53 Å. At a charge of 0 the defect has the localised hole. It is shared by two O, which close from 2.63 to 2.29 Å and hold 43% and 34% of its orbital.", "These energies put the crystal 63 meV per atom above its competing phases of other formulas, so it is taken as level with them, which narrows the chemical potentials' range or fixes them.", "At a charge of 0 the defect can capture an electron from the conduction-band bottom, which frees 3.47 eV. The atoms then move, by 2.7 amu^½ Å in mass-weighted distance, and give 1.47 eV to phonons, so the emission peaks at 2.00 eV. Of that relaxation, 0.38 eV is the correction for the cell's size, mostly for the ions' polarisation beyond it. The motion and its forces are only those within the cell. By the forces that set off that motion, the phonons' mean energy is 56 meV, and so the Huang–Rhys factor is 26. That makes the band 0.68 eV wide at half its height in the cold, and 0.76 eV at 300 K. The two states' parabolas cross 0.68 eV up, which is the classical barrier to capture without light. Any error in HSE06's gap passes into these energies. Stiff modes rule the phonons' mean energy, so the Huang–Rhys factor is a lower bound. The electron is taken from its band's edge, though by this method it first traps itself in this crystal, by 0.98 eV, which would lower the zero-phonon line by as much. In our tests in GaN, this method's emission peaks were 0.15 to 0.9 eV too low.", "By this method a hole also traps itself in the perfect crystal, by 0.57 eV, so no more than the rest of its depth binds it to the defect.", "O₂ is taken as no richer than at 1000 K and 1 bar, and all else is at 0 K. With the Fermi level less than 1.61 eV below the conduction-band bottom its energy is below zero, so it would form until it had pushed the Fermi level back. No growth is in equilibrium with so unstable a crystal. Its own atoms' chemical potentials are on average 0.06 eV higher than those that are used, and one element's may be many times that, which would shift the formation energies, but not the levels.", "The charge 0 is stable by only 0.10 eV, which is within this method's error, so it may not be stable at all. This Mg has no valence electron left to give once the defect's charge is −1, so at +1 the further holes are on the host's atoms. Only the nearest neighbours are listed, so longer bonds may be left out. HSE06 often makes so wide a gap too narrow, by a few tenths of an eV or, in the widest, by over 2 eV, so levels may lie further from one edge or both than is given, and one just inside the true gap may be missed. The edges' error also passes into the formation energies of charged states, and of those with a shallow or localised carrier.", "With two or more holes, this defect may have a lower structure than the search found, since two O atoms can then bond, and not every pair was tried. So the values that this is likeliest to change aren't given, and the others are for the structures that were found."]}, "run_times": {"this_property": ["Our DFT code, r²SCAN single point (14 atoms, 54 k-points): 9 s on 4 vCPUs (Intel Xeon).", "Our DFT code, HSE06 single point with band energies (14 atoms, 36 k-points, bands at 2 k-points): 43 s on 16 vCPUs (Intel Xeon).", "Our DFT code, r²SCAN single point with band energies (14 atoms, 108 k-points, bands at 4 k-points): 16 s on 4 vCPUs (Intel Xeon).", "Our DFT code, r²SCAN DFPT Γ-point phonons, permittivity and Born charges with their ground state (14 atoms, 54 k-points, further k-points of its own for the field's response): 34 s on 16 vCPUs (AMD EPYC).", "pydefect, finite-size charge corrections, 19 runs: 2 to 5 s each on 4 vCPUs, summing to 57 s.", "Our DFT code, r²SCAN single point, 5 runs (70 atoms, 1 k-point): from 18 s (charged cell) to 35 s (spin-polarised) on 4 vCPUs (Intel Xeon), summing to 2.0 min.", "Our DFT code, r²SCAN single point with band energies (14 atoms, 108 k-points, bands at 15 k-points): 12 s on 4 vCPUs (Intel Xeon).", "Its runs, timed or not, include those on the perfect crystal, and any on an element, but not those behind its hull of competing phases."]}}